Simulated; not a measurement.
{"formula": "CeAgIBr4", "space_group": "C2/m", "property": "relaxed structure and formation energy", "method": {"name": "r²SCAN+rVV10", "program": "dft", "known_error": "On compounds with a large volume per atom in our tests, it missed measured formation enthalpies by 0.06 eV per atom and volumes by 1.7% on average. Its competing phases and elements may have used any of our builds. Put on one zero, their energies agreed within 0.13 meV per atom in nine of ten, but about one magnetic run in fifty ended in another state."}, "notes": ["The values with spin–orbit coupling rest on a further run, with no atom moved. All the others leave it out.", "The hull is built from a list of measured and predicted phases of these elements, in the same method. Most of those were relaxed by a learned potential and then loosely by DFT, which in a few left the potential's cell as it was.", "In our tests the cohesive energies of 22 transition metals missed by 0.4 eV per atom on average, and a compound carries its elements' errors in proportion.", "A label such as Br1 counts that element's sites, in the structure's order.", "The formation energy is relative to fcc Ag, fcc Ce, solid I₂ and solid Br₂.", "Our list of phases has no other structure of this formula, so none was compared.", "r²SCAN leaves the 4f electron of trivalent Ce at the Fermi level, which can make an insulator a metal. A partly filled 4f shell has several states in r²SCAN, and a calculation can end in one that is up to 0.1 eV per atom above the lowest.", "r²SCAN+rVV10 puts Cu's and Ag's filled d levels too high, so such a compound's gap is typically 1 to 2 eV too narrow, and can close."], "caution": "Some of these results are doubtful; see the notes after them.", "values": {"formation_energy_eV_per_atom": -1.233, "energy_above_hull_meV_per_atom": 140, "cohesive_energy_eV_per_atom": 3.36, "band_gap_eV": 0.9, "gap_is_direct": true, "least_direct_gap_eV": 0.9, "density_g_per_cm3": 4.59, "volume_Å3_per_atom": 35.87, "magnetic_order": "none", "formation_energy_with_spin_orbit_eV_per_atom": -1.233, "band_gap_with_spin_orbit_eV": 0.81, "least_direct_gap_with_spin_orbit_eV": 0.83, "dimensions_of_bonding": 3, "is_polar": false, "nearest_neighbours_Å": {"Ce–Br": 2.7, "Ag–Br": 2.73, "Ce–I": 3.1}, "neighbours": {"Ag": "5 Br at 2.73 to 2.83 Å", "Ce": "4 Br (1 at 2.70, 2 at 2.74 and 1 at 2.84 Å) and 2 I at 3.10 and 3.11 Å [CeBr₄I₂ octahedron, angles 84 to 96°]", "I": "2 Ce at 3.10 and 3.11 Å (96° apart)", "Br1": "2 Ag at 2.74 and 2.83 Å and 1 Ce at 2.84 Å", "Br2": "1 Ce at 2.70 Å and 1 Ag at 2.78 Å", "Br3": "1 Ag at 2.73 Å and 1 Ce at 2.74 Å"}, "lowest_mixture_of_other_formulas": [{"formula": "CeBr3", "space_group": "P6_3/m", "share_of_atoms": 0.571, "formation_energy_eV_per_atom": -2.185, "structure_is_from": "the Materials Project"}, {"formula": "AgBr", "space_group": "Fm-3m", "share_of_atoms": 0.286, "formation_energy_eV_per_atom": -0.436, "structure_is_from": "the Materials Project"}, {"formula": "I2", "share_of_atoms": 0.143}], "energy_above_that_mixture_meV_per_atom": 140}, "structure": {"cell": {"a": 9.68, "b": 9.298, "c": 11.545, "beta": 104.84}, "sites": [["Ag", "4i", 0.1021, 0, 0.3642], ["Ce", "4i", 0.4397, 0, 0.7932], ["I", "4i", 0.285, 0, 0.997], ["Br", "4i", 0.1802, 0, 0.6092], ["Br", "4i", 0.3867, 0, 0.3565], ["Br", "8j", 0.0533, 0.2058, 0.1897]], "relaxed_in": "r²SCAN+rVV10", "before_relaxation": {"source": "a calculated one from the Alexandria database", "space_group": "C2/m", "cell": {"a": 12.094, "b": 9.486, "c": 12.111, "beta": 118.01}, "sites": [["Ag", "4i", 0.1888, 0, 0.346], ["Ce", "4i", 0.4483, 0, 0.7879], ["I", "4i", 0.311, 0, 0.9519], ["Br", "4i", 0.2137, 0, 0.5763], ["Br", "4i", 0.4031, 0, 0.3268], ["Br", "8j", 0.0417, 0.2083, 0.1945]]}}, "notes_on_the_results": {"notes": ["DFT reaches this structure both by itself and after a learned potential has taken the relaxation's first steps. No distortion of lower symmetry was looked for, except any that an order of spins or orbitals brings, so the crystal may be unstable against one.", "The crystal's relaxation moved far from the starting structure.", "Through its 5 Br, Ag shares an edge with 1 Ag, and corners with 5 Ce. Through its 2 I and 4 Br, Ce shares an edge with 1 Ce, and corners with 5 Ag.", "No lower state came from starting with parallel or opposed spins.", "The band gap is direct, at the zone-boundary point k = (0.5, 0.5, −0.5). The conduction bands are as low at the zone-boundary point k = (1, 0, 0), to within 0.01 eV. Here k is in the reciprocal axes of the conventional cell.", "Its Ce comes out tetravalent, with no moment, which is doubtful in a compound without N, O, F or Cl: in our tests Ce was trivalent in all 30 such compounds that had a gap and a measured structure, though most of their formulas ask for that. So the real crystal, if it exists, may have moments on Ce, and then a narrower gap or none, whatever the method's usual error."]}, "run_times": {"relaxation_and_ground_state": ["The learned potential PET-MAD, first guess at the structure, which DFT may not use (14 atoms): 12 s on 4 vCPUs (Intel Xeon).", "r²SCAN+rVV10 single point, 4 runs (14 atoms): from 11 s (30 k-points, spin-polarised, light settings) to 21 s (96 k-points) on 16 vCPUs (Intel Xeon), summing to 63 s.", "r²SCAN+rVV10 single point, 3 runs (14 atoms): from 17 s (30 k-points, light settings) to 21 s (30 k-points) on 4 vCPUs, summing to 56 s.", "r²SCAN+rVV10 relaxation, 4 runs (14 atoms): from 6 s (24 k-points, 2 steps) to 25 s (36 k-points, 10 steps) on 16 vCPUs (Intel Xeon), summing to 65 s.", "r²SCAN+rVV10 single point with band energies, 2 runs (14 atoms, 48 k-points): 7 s (bands at 15 k-points) and 14 s (bands at 73 k-points) on 16 vCPUs.", "r²SCAN+rVV10+SOC single point with band energies (14 atoms, 30 k-points, bands at 10 k-points): 63 s on 16 vCPUs (Intel Xeon).", "Together these used 61 vCPU-minutes."]}}